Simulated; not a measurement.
{"formula": "MnTe2O5", "space_group": "Pbcn", "property": "thermal expansion", "method": {"name": "the quasi-harmonic approximation to first order (Grüneisen's relation), by finite displacements in r²SCAN+U", "program": "The DFT code for the forces and stresses, with our own scripts for the phonons and their sums", "known_error": "In our test of r²SCAN on 31 insulators without moments, mostly simple and all bonded in three dimensions, the mean coefficient near 300 K was typically 9% from the measured one, and nine in ten were within 20%, while the seven whose axes were compared, all uniaxial, were typically 1 × 10⁻⁶/K off along an axis and 4 at worst, which a crystal that expands more may exceed."}, "notes": ["The phonons are frozen waves at 4 special wavevectors, in supercells of up to 64 atoms, with the crystal pulled and pushed by up to 0.8%.", "The modes and the stiffness are kept as at 0 K, so above 300 K a real crystal's coefficient usually rises further than these do.", "The full quasi-harmonic approximation, which lets the crystal soften as it swells and here, as a simplification, takes each frequency as a straight line in the strain, tends to overshoot in insulators.", "The listed modes are at the volume of 0 K, and their Grüneisen parameters are for pressure from all sides. A single mode's is less sure than a group's, above all at a low frequency.", "Left out are defects, melting and other changes of phase, and any anharmonicity beyond the modes' shift with strain.", "The spins are held in their order of 0 K at every temperature, so the change of volume as that order is lost, as in Invar, is left out too, as is their heat capacity.", "Heat's excitation of an ion's low-lying d or f levels isn't calculated, so where such levels are unequally filled the axes can be far off.", "A mean coefficient is over the directions, and at one temperature unless a range is named. The bulk moduli are Reuss's bound. Those at 0 and 300 K are the static lattice's at those temperatures' volumes, so they have only the softening that comes from swelling. The modes are grouped by frequency, and their Grüneisen parameters are weighted by heat capacity. Those, the thermal pressures and any compliances are at the volume of 0 K with zero-point motion, and the mean coefficient is the thermal pressure over three times the modulus there.", "Wavevectors q are in the reciprocal axes of the conventional cell.", "The values leave out spin–orbit coupling.", "The remaining notes are on the crystal's structure and ground state.", "A real form can lie above another if it is made at high pressure or temperature. DFT can also misrank two forms, as r²SCAN puts rutile above anatase, and hcp Co above bcc.", "In our tests on oxides of divalent Mn or Ni, the gap in r²SCAN with a U was mostly too narrow, by up to 1.8 eV.", "r²SCAN+U can choose the wrong magnetic order, or give one to a crystal that really has none."], "caution": "Some of these results are doubtful; see the notes after them.", "structure": {"cell": {"a": 7.362, "b": 10.95, "c": 6.164}, "sites": [["Mn", "4c", 0, 0.0572, 0.25], ["Te", "8d", 0.1316, 0.3445, 0.0163], ["O", "4c", 0, 0.4347, 0.25], ["O", "8d", 0.1554, 0.0656, 0.5488], ["O", "8d", 0.1935, 0.2101, 0.1876]], "relaxed_in": "r²SCAN+U (U = 1.7 eV on Mn)", "starting_structure": "a measured one from the Crystallography Open Database"}, "values": {"mean_linear_expansion_at_300_K_1e-6_per_K": 8.4, "expansion_by_axis_at_300_K_1e-6_per_K": {"a": 0.9, "b": 5.2, "c": 19.0}, "thermal_pressure_by_axis_at_300_K_MPa_per_K": {"a": 1.3, "b": 1.3, "c": 1.8}, "compliances_at_0_K_per_TPa": {"S11": 17.3, "S22": 12.1, "S33": 21.4, "S12": -1.81, "S13": -10.6, "S23": -4.36}, "mean_linear_expansion_by_temperature_1e-6_per_K": {"100 K": 4.6, "200 K": 7.3, "300 K": 8.4, "400 K": 8.9, "500 K": 9.2, "700 K": 9.5, "1000 K": null, "1300 K": null}, "mean_linear_expansion_from_300_to_1000_K_1e-6_per_K": null, "fully_quasi_harmonic_expansion_at_300_K_1e-6_per_K": 8.7, "mean_gruneisen_parameter_at_300_K": 0.69, "mean_frequency_by_third_of_the_modes_cm-1": {"lowest": 104, "middle": 250, "highest": 582}, "gruneisen_parameter_by_third_of_the_modes": {"lowest": 0.7, "middle": 0.8, "highest": 0.5}, "part_of_mean_expansion_by_third_of_the_modes_1e-6_per_K": {"lowest": 3.4, "middle": 3.5, "highest": 1.5}, "thermal_pressure_at_300_K_MPa_per_K": 1.5, "zero_point_swelling_percent_of_volume": 0.56, "volume_at_300_K_Å3_per_atom": 15.69, "density_at_300_K_g_per_cm3": 5.16, "static_bulk_modulus_GPa": 60, "bulk_modulus_at_0_K_GPa": 58, "bulk_modulus_at_300_K_GPa": 57, "heat_capacity_at_constant_pressure_at_300_K_J_per_K_mol_atoms": 20.1, "specific_heat_at_300_K_J_per_g_K": 0.413, "calculated_wavevectors": [{"at": "q = (0, 1/2, 0)", "percent_of_zone": 25.0, "modes_as_cm-1_and_gruneisen_parameter": [[25, -1.6], [25, -1.6], [35, 0.3], [35, 0.3], [56, 1.1], [56, 1.1], [62, 1.3], [62, 1.3], [63, -1.8], [63, -1.8], [83, 0.6], [83, 0.6], [94, 0.4], [94, 0.4], [108, 0.8], [108, 0.8], [111, 0.8], [111, 0.8], [117, 0.5], [117, 0.5], [124, 1.2], [124, 1.2], [132, 0.8], [132, 0.8], [137, 0.5], [137, 0.5], [148, 0.5], [148, 0.5], [154, 1.1], [154, 1.1], [159, 0.2], [159, 0.2], [165, 0.9], [165, 0.9], [172, 0.86], [172, 0.86], [186, 1.08], [186, 1.08], [187, 0.51], [187, 0.51], [201, 0.63], [201, 0.63], [228, 1.39], [228, 1.39], [233, 0.34], [233, 0.34], [238, 1.48], [238, 1.48], [248, 0.72], [248, 0.72], [257, -0.03], [257, -0.03], [273, 1.1], [273, 1.1], [282, 0.44], [282, 0.44], [314, 0.88], [314, 0.88], [314, 0.7], [314, 0.7], [323, 0.72], [323, 0.72], [364, 0.93], [364, 0.93], [373, 1.32], [373, 1.32], [380, 0.73], [380, 0.73], [391, 1.12], [391, 1.12], [402, 0.95], [402, 0.95], [440, 0.15], [440, 0.15], [469, 0.42], [469, 0.42], [505, 0.35], [505, 0.35], [565, 0.16], [565, 0.16], [664, 0.14], [664, 0.14], [674, 0.02], [674, 0.02], [686, 0.3], [686, 0.3], [731, 0.45], [731, 0.45], [737, 0.53], [737, 0.53], [760, 0.41], [760, 0.41], [777, 0.13], [777, 0.13], [778, 0.49], [778, 0.49]]}, {"at": "q = (1/2, 1/2, 0)", "percent_of_zone": 25.0, "modes_as_cm-1_and_gruneisen_parameter": [[52, 1.3], [52, 1.3], [55, 0.3], [55, 0.3], [66, 0.4], [66, 0.4], [69, 1.1], [69, 1.1], [80, 1.3], [80, 1.3], [86, -0.4], [86, -0.4], [92, 0.9], [92, 0.9], [109, 1.6], [109, 1.6], [110, 0.8], [110, 0.8], [121, 0.6], [121, 0.6], [123, 0.6], [123, 0.6], [127, 1.2], [127, 1.2], [128, 1.6], [128, 1.6], [153, 0.2], [153, 0.2], [154, 0.8], [154, 0.8], [163, 0.5], [163, 0.5], [169, 0.9], [169, 0.9], [173, 0.56], [173, 0.56], [180, 0.44], [180, 0.44], [190, 0.23], [190, 0.23], [200, 0.69], [200, 0.69], [205, 1.05], [205, 1.05], [228, 1.46], [228, 1.46], [234, 1.1], [234, 1.1], [256, 0.2], [256, 0.2], [257, 0.89], [257, 0.89], [273, 0.53], [273, 0.53], [279, 0.59], [279, 0.59], [314, 0.76], [314, 0.76], [328, 0.84], [328, 0.84], [358, 0.67], [358, 0.67], [367, 0.83], [367, 0.83], [368, 0.8], [368, 0.8], [374, 1.25], [374, 1.25], [384, 1.41], [384, 1.41], [400, 0.86], [400, 0.86], [442, 0.23], [442, 0.23], [450, 0.35], [450, 0.35], [548, 0.25], [548, 0.25], [551, 0.17], [551, 0.17], [668, 0.03], [668, 0.03], [671, 0.07], [671, 0.07], [675, 0.42], [675, 0.42], [725, 0.16], [725, 0.16], [731, 0.46], [731, 0.46], [762, 0.44], [762, 0.44], [773, 0.31], [773, 0.31], [781, 0.52], [781, 0.52]]}, {"at": "q = (0, 1/2, 1/2)", "percent_of_zone": 25.0, "modes_as_cm-1_and_gruneisen_parameter": [[55, 1.4], [55, 1.4], [55, 1.4], [55, 1.4], [69, 1.5], [69, 1.5], [69, 1.5], [69, 1.5], [83, 0.5], [83, 0.5], [83, 0.5], [83, 0.5], [95, 0.1], [95, 0.1], [95, 0.1], [95, 0.1], [110, 0.6], [110, 0.6], [110, 0.6], [110, 0.6], [123, 0.8], [123, 0.8], [123, 0.8], [123, 0.8], [143, 0.9], [143, 0.9], [143, 0.9], [143, 0.9], [156, 0.7], [156, 0.7], [156, 0.7], [156, 0.7], [180, 0.88], [180, 0.88], [180, 0.88], [180, 0.88], [190, 0.65], [190, 0.65], [190, 0.65], [190, 0.65], [202, 1.06], [202, 1.06], [202, 1.06], [202, 1.06], [237, 0.86], [237, 0.86], [237, 0.86], [237, 0.86], [255, 0.66], [255, 0.66], [255, 0.66], [255, 0.66], [270, 0.44], [270, 0.44], [270, 0.44], [270, 0.44], [321, 0.78], [321, 0.78], [321, 0.78], [321, 0.78], [351, 0.84], [351, 0.84], [351, 0.84], [351, 0.84], [379, 0.92], [379, 0.92], [379, 0.92], [379, 0.92], [400, 1.05], [400, 1.05], [400, 1.05], [400, 1.05], [443, 0.26], [443, 0.26], [443, 0.26], [443, 0.26], [535, 0.25], [535, 0.25], [535, 0.25], [535, 0.25], [671, 0.29], [671, 0.29], [671, 0.29], [671, 0.29], [709, 0.2], [709, 0.2], [709, 0.2], [709, 0.2], [752, 0.32], [752, 0.32], [752, 0.32], [752, 0.32], [766, 0.48], [766, 0.48], [766, 0.48], [766, 0.48]]}, {"at": "q = (1/2, 1/2, 1/2)", "percent_of_zone": 25.0, "modes_as_cm-1_and_gruneisen_parameter": [[51, 0.9], [51, 0.9], [51, 0.9], [51, 0.9], [61, 0.8], [61, 0.8], [61, 0.8], [61, 0.8], [86, 1.0], [86, 1.0], [86, 1.0], [86, 1.0], [98, 0.4], [98, 0.4], [98, 0.4], [98, 0.4], [104, 1.0], [104, 1.0], [104, 1.0], [104, 1.0], [130, 0.5], [130, 0.5], [130, 0.5], [130, 0.5], [140, 0.7], [140, 0.7], [140, 0.7], [140, 0.7], [161, 0.4], [161, 0.4], [161, 0.4], [161, 0.4], [171, 1.09], [171, 1.09], [171, 1.09], [171, 1.09], [198, 0.77], [198, 0.77], [198, 0.77], [198, 0.77], [208, 0.94], [208, 0.94], [208, 0.94], [208, 0.94], [232, 1.34], [232, 1.34], [232, 1.34], [232, 1.34], [253, 0.58], [253, 0.58], [253, 0.58], [253, 0.58], [269, 0.45], [269, 0.45], [269, 0.45], [269, 0.45], [326, 0.82], [326, 0.82], [326, 0.82], [326, 0.82], [342, 0.69], [342, 0.69], [342, 0.69], [342, 0.69], [379, 0.99], [379, 0.99], [379, 0.99], [379, 0.99], [393, 1.13], [393, 1.13], [393, 1.13], [393, 1.13], [443, 0.18], [443, 0.18], [443, 0.18], [443, 0.18], [538, 0.26], [538, 0.26], [538, 0.26], [538, 0.26], [672, 0.31], [672, 0.31], [672, 0.31], [672, 0.31], [708, 0.11], [708, 0.11], [708, 0.11], [708, 0.11], [746, 0.38], [746, 0.38], [746, 0.38], [746, 0.38], [769, 0.48], [769, 0.48], [769, 0.48], [769, 0.48]]}]}, "measured": ["Measured: volume 15.40 Å³/atom (diffraction)."], "ground_state": {"method": "r²SCAN+U", "program": "dft", "energy_above_hull_meV_per_atom": 13, "magnetic_order": "antiferromagnetic"}, "notes_on_the_results": {"notes": ["As a check, a set that samples the zone more coarsely (2 special wavevectors, in supercells of up to 64 atoms) gives a mean coefficient of 8.0 × 10⁻⁶/K and a mean Grüneisen parameter of 0.66, both at 300 K. Along an axis the two sets' coefficients differ by up to 1.0 × 10⁻⁶/K. Both sets were chosen from the lattice alone, since none of the learned potentials could guide the choice.", "By 1000 K its length along an axis has changed by over 1.7%, beyond which this first-order theory isn't trusted. At face value, and if the crystal stays solid, its mean coefficients in 10⁻⁶/K are 9.7 at 1000 K, 9.7 at 1300 K and an average of 9.3 from 300 to 1000 K, none of which is counted as a result.", "In the coarser set of wavevectors, the Grüneisen parameters of the groups of modes differ by up to 0.07, and their mean frequencies by up to 1%.", "Modes with a negative Grüneisen parameter cancel 3% of what the rest adds to the mean coefficient. In the coarser set that share is 6%.", "In DFT the crystal has no imaginary mode at the wavevectors that were calculated for these numbers, at the volume that it has at rest. But in the learned potential PET-OMat, which relaxes the structure in place of DFT, the crystal has an imaginary mode of 26i cm⁻¹ at rest or under a slight strain. None of the distortions that DFT tried, which a separate search in learned potentials chose and which were frozen in with nothing relaxed, lowers its energy by as much as 0.3 meV per atom. If it has a very soft mode after all, so few wavevectors miss what that adds.", "A separate calculation of its harmonic spectrum, by frozen waves, found no imaginary mode at its own wavevectors.", "The remaining notes are on the crystal's structure and ground state.", "Another structure of this formula, a measured one (COD 9009835) in space group P4_2/nbc, lies 10 meV per atom below the crystal."]}, "run_times": {"this_property": ["The learned potential PET-OMat, relaxation, and quasi-harmonic phonons in supercells (32-atom unit cell): 3.4 min on 16 vCPUs (AMD EPYC).", "The learned potential PET-OMat, search for soft phonons and shears in small supercells, with nothing relaxed (32-atom unit cell, 8 irreducible q-points): 39 s on 4 vCPUs (Intel Xeon).", "The learned potential PET-MAD, search for soft phonons and shears in small supercells, with nothing relaxed (32-atom unit cell, 8 irreducible q-points): 57 s on 4 vCPUs (Intel Xeon).", "r²SCAN+U single point, 338 runs (spin-polarised): from 14 s (32 atoms, 48 k-points) to 7.1 min (64 atoms, 36 k-points) on 16 vCPUs, summing to 15 h.", "Together these used 237 vCPU-hours."]}}